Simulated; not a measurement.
{"formula": "BaMn2O4(O2)2", "space_group": "Fddd", "property": "orbital make-up of the electronic states", "method": {"name": "r²SCAN, with Löwdin's projections of the states", "program": "our DFT code", "known_error": "In our tests on 61 crystals, our DFT code and VASP agreed within 0.05 eV on a centre and 1 point on a share nine times in ten, but another choice of orbitals often changes a share by 10 to 60% of itself, and typically moves a centre by 0.1 eV, or by 0.3 for an early metal's d and 0.7 for a metal's p."}, "notes": ["Our DFT code projects the states on free atoms' orbitals, made orthogonal by Löwdin's method, and our own script averages over energy, so counts and shares are approximate.", "A shell's centre is the mean energy of the middle 80% of its filled states, over all its element's atoms, and its marks are the means around their 10% and 90% points. Its count includes its share of the bonds, so a formally empty shell has one too.", "What a shell has below the lowest energy that is counted, as in the 2s bands of N, O and F, is left out, so its count can be short.", "Energies are from the valence-band top, and states are counted down to −12 eV, or −17 for Ba 5p. A shell may have gaps between its marks, so its centre is a mean and needn't be a level. Weight in a distant band can pull a mark far out, and the centre too.", "The shares of the highest filled and the lowest empty state are means over any states that are degenerate with them. Those within 0.3 eV can differ, since a flatter band nearby can outweigh that state.", "The rest of the states lies in shells that aren't named, such as most elements' outer s, or in no orbital, as between the atoms. Most metals' empty p shells aren't projected on, so their neighbours' counts and shares take in part of that weight.", "The empty d shell of Ba is projected on for the shares, and not for the counts.", "The d shell of Ba is wide enough to take in part of the neighbours' states, so its weight in the filled states can be too high.", "These states are calculated without spin–orbit coupling, which would split Ba 5p.", "The remaining notes are on the crystal's structure and ground state.", "r²SCAN can choose the wrong magnetic order, or give one to a crystal that really has none."], "caution": "The crystal's structure or ground state is in some doubt; see the notes after the results.", "structure": {"origin_choice": 2, "cell": {"a": 5.327, "b": 14.167, "c": 15.655}, "sites": [["Ba", "8a", 0.125, 0.125, 0.125], ["Mn", "16f", 0.125, 0.379, 0.125], ["O", "32h", 0.0021, 0.1215, 0.4916], ["O", "32h", 0.1189, 0.0387, 0.8998]], "relaxed_in": "r²SCAN", "starting_structure": "a calculated one from the Open Quantum Materials Database"}, "values": {"filled_shells": {"Ba 5p": {"electrons_per_atom": 5.9, "centre_eV": -10.84, "lower_mark_eV": -11.1, "upper_mark_eV": -9.8}, "Mn 3d": {"electrons_per_atom": 4.9, "centre_eV": -2.87, "lower_mark_eV": -5.5, "upper_mark_eV": -0.4}, "O 2p": {"electrons_per_atom": 4.5, "centre_eV": -3.43, "lower_mark_eV": -7.5, "upper_mark_eV": -0.6}}, "shares_within_0.3_eV_of_the_valence_band_top_percent": {"O 2p": 66, "Mn 3d": 31, "Ba 5d": 1, "the rest": 2}, "shares_within_0.3_eV_of_the_conduction_band_bottom_percent": {"O 2p": 88, "Mn 3d": 10, "Ba 5d": 1, "the rest": 1}, "shares_of_the_highest_filled_state_percent": {"O 2p": 73, "Mn 3d": 24, "the rest": 2}, "shares_of_the_lowest_empty_state_percent": {"O 2p": 87, "Mn 3d": 10, "Ba 5d": 2, "the rest": 1}}, "ground_state": {"method": "r²SCAN", "program": "our DFT code", "energy_above_hull_meV_per_atom": 161, "magnetic_order": "antiferromagnetic"}, "notes_on_the_results": {"notes": ["The highest energy at which Ba 5p holds most of the states is −10.61 eV, and the next band begins 2.25 eV above that.", "The remaining notes are on the crystal's structure and ground state.", "Another structure of this formula, one from the Materials Project in space group Fddd too but with its atoms arranged differently, lies 34 meV per atom below the crystal.", "In its magnetic order, a distortion strains the crystal by up to 0.2% and shifts atoms by up to 0.07 Å, which is averaged out in the structure that is given.", "Without a U, the gap in r²SCAN of a compound with moments on an open d shell can be several times too narrow."]}, "run_times": {"this_property": ["Our DFT code, r²SCAN single point with density of states, 2 runs (44 atoms, 54 k-points, 396-point k-mesh for the density of states, spin-polarised): 3.9 to 4.1 min each on 16 vCPUs (AMD EPYC).", "Of these, the runs added for the analysis of the shells (methods run: r²SCAN) used 62 vCPU-minutes.", "Of these, the runs added for the analysis of the band edges (methods run: r²SCAN) used 66 vCPU-minutes.", "A calculation may also rest on runs that weren't added for it."]}}